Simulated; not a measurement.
{"step": "SiH2N(CH3)2* → SiHN(CH3)2* + H*", "face": "ZrSi₂(021)", "about": "Part of a network of reactions for the thermal atomic layer deposition of ZrSi2 on itself. The slab was cut from the crystal at rev-vdW-DF2's lattice (a = 3.698, b = 14.789, c = 3.674 Å), and is 8.9 Å thick, with its lowest 56% of atoms held and Si outermost. In rev-vdW-DF2 it had the lowest surface energy, by only 2.8%, of 36 endings of 9 low-index faces that aren't polar, each in its smallest cell, at chemical potentials midway between those of the film's equilibria with its two neighbouring solids. In rev-vdW-DF2's tests of this slab with Cl, CO and an adatom, a finer k-mesh than the energies' moved an energy of adsorption by up to 0.02 eV (1.3%), a wider cell (where the site was the same) by 0.03 eV (2.3%), and more held layers by 0.10 eV (7.1%), where the percentages are of those energies' mean size. By rev-vdW-DF2's static energies this ending would take up more Si even at the film's Si-poor limit, so a lone fragment here binds to a face that would probably be partly covered.", "method": "Plane-wave PAW DFT in our DFT code. rev-vdW-DF2 made the structures and vibrations, from starts that learned potentials proposed, and r²SCAN+rVV10, optB88-vdW and RPBE are single points on those structures. optB88-vdW is close kin to rev-vdW-DF2, so their agreement shows little, and RPBE has no dispersion, so it binds large fragments too weakly. A star marks what is adsorbed. Each fragment is alone in its cell on a clean face, where a film that grows is crowded and rough. Energies are electronic, with no zero-point energy unless they say so. The slab is Zr18Si36, with its lowest 30 atoms held, in a cell of 0.92 nm² by 27.5 Å, with a dipole correction. Its k-mesh is 2×2 shifted for structures and 3×3 for energies, which are extrapolated from a Gaussian smearing of 0.2 eV. Each energy had a search for lower electronic states. rev-vdW-DF2's also tested for a magnet, and the other methods have spin only where it found one. Wavenumbers are with the slab held still, so by the reduced mass the stretch of a bond to one of its atoms is too low, by up to about half where that atom is much the lighter. Reactants and products are each at their lowest found, and apart, from runs that aren't among those timed here. Atoms count as bonded within 1.22 times the sum of their covalent radii plus 0.1 Å, and hollows of different stacking aren't told apart.", "search": "The learned potential PET-MAD began 18 scans and 40 guesses with the bonds half made, and refined the lowest, which it also tried at 24 other places. Another learned potential climbed from 32 copies of the lowest tops. DFT tried 4 of the lowest paths, and a lower one may exist. Moves between sites and conformers are taken to be faster than the step. One calculator jumped between all these structures, which is the likely cause of any warning on its trajectory's energy.", "known_errors": ["Against 15 barriers of small molecules on Ru, Rh, Ir and NiAl, derived from measurements (three are those of functionals that match molecular beams, one of them RPBE), the mean absolute error was 0.41 eV (46% of the mean size) in rev-vdW-DF2, 0.50 (55%) in r²SCAN+rVV10, 0.35 (39%) in optB88-vdW and 0.16 (18%) in RPBE. On average rev-vdW-DF2 put the 7 from the gas 0.56 eV (77%) too low, the 5 splittings on the surface 0.29 eV (31%) too low and the 3 recombinations 0.28 eV (22%) too high. In rev-vdW-DF2, 29 differences between them of over 0.2 eV (0.87 on average) were 58% off, and 86% had the right sign. So rev-vdW-DF2 missed our pass mark (0.2 eV and 25%, with differences under 50% off and 85% right in sign). RPBE met it. Trends between faces are barely tested. No measured case had a halogen, a precursor or a large ligand, or was on Mo or a silicide.", "A random 162 steps were searched again on PET-MAD alone, about three times as hard and from another seed. In rev-vdW-DF2 its top was over 0.1 eV lower (about 14% of a typical barrier) in 24, and that much higher in 11. Only 10 of the lower ones were converged saddles that lead to the products, and those were at most 0.5 eV lower.", "As a test of the program alone, VASP made r²SCAN+rVV10 single points on the same structures for 1099 steps of smaller fragments without spin. Its barriers differed from our DFT code's by a mean 0.004 eV (0.6% of their mean size), and by at most 0.03."], "outcome": "The top is a saddle that was converged on DFT's forces, with a negative curvature along its mode. DFT relaxations from its two sides gave the structures before and after it. Those could stop at 0.05 eV/Å, so either may be a shelf and no true minimum.", "top_above_the_reactants_eV": {"rev-vdW-DF2": 0.45, "r²SCAN+rVV10": 0.47, "optB88-vdW": 0.57, "RPBE": 0.44, "range": "0.13 eV, 27% of their mean size (0.12 eV without RPBE)"}, "reaction_energy_eV": {"rev-vdW-DF2": -0.31, "r²SCAN+rVV10": -0.4, "optB88-vdW": -0.2, "RPBE": -0.35, "range": "0.20 eV, 63% of their mean size (0.20 eV without RPBE)", "signs": "agree"}, "rates": {"about": "By transition-state theory, at kT/h over the highest in free energy of the top and the two sides, with no tunnelling, diffusion or count of equivalent paths. Where two fragments meet, a constant is per site, and is to be multiplied by both coverages. The adsorbate's atoms vibrate harmonically on a rigid slab, with imaginary modes and those under 50 cm⁻¹ raised to that, which understates the entropy of what is loosely bound.", "°C": [200, 300, 400], "forward": {"rev-vdW-DF2_zero_point_change_to_the_top_eV": -0.09, "rev-vdW-DF2_prefactor_over_the_top_at_300_°C_per_s": "5.8e+12", "log10_rate_constant_per_s": {"rev-vdW-DF2": [8.9, 9.6, 10.1], "r²SCAN+rVV10": [8.7, 9.5, 10.0], "optB88-vdW": [7.7, 8.6, 9.3], "RPBE": [9.0, 9.7, 10.2], "range": [1.3, 1.1, 0.9], "range_without_RPBE": [1.2, 1.0, 0.8]}}, "backward": {"rev-vdW-DF2_zero_point_change_to_the_top_eV": -0.06, "rev-vdW-DF2_prefactor_over_the_top_at_300_°C_per_s": "9.4e+12", "log10_rate_constant_per_s": {"rev-vdW-DF2": [5.5, 6.9, 7.8], "r²SCAN+rVV10": [4.3, 5.8, 6.9], "optB88-vdW": [5.4, 6.8, 7.8], "RPBE": [5.1, 6.5, 7.5], "range": [1.2, 1.1, 0.9], "range_without_RPBE": [1.2, 1.1, 0.9]}}}, "in_rev-vdW-DF2": {"apart": {"SiH2N(CH3)2*": "Si to 1 Si and 1 Zr; H to 1 Zr", "SiHN(CH3)2*": "Si to 2 Si and 2 Zr; H to 1 Zr", "H*": "H to 1 Si and 1 Zr"}, "along_the_path": {"before": {"eV_against_the_top_on_the_structures_mesh": -0.21, "parting_Si10–H11_Å": 1.67, "bonded": "Si to 2 Si and 2 Zr; H to 1 Zr (×2)"}, "top": {"eV_against_the_top_on_the_structures_mesh": 0.0, "parting_Si10–H11_Å": 2.17, "bonded": "Si to 2 Si and 2 Zr; H to 1 Zr (×2)"}, "after": {"eV_against_the_top_on_the_structures_mesh": -0.2, "parting_Si10–H11_Å": 2.89, "bonded": "Si to 2 Si and 2 Zr; H to 1 Si and 1 Zr; H to 1 Zr"}}, "at_the_top": {"bonds_to_the_slab_Å": {"Si10–Si(s)": [2.32, 2.41], "Si10–Zr(s)": [2.85, 2.87], "H11–Zr(s)": [1.98], "H12–Zr(s)": [2.09]}, "own_bonds_Å": {"C1–N5": 1.46, "N5–C6": 1.46, "N5–Si10": 1.72, "Si10–H12": 1.63}, "bader_charge_e": -0.41, "bader_charges_e": {"C1": 0.35, "N5": -1.45, "C6": 0.35, "Si10": 1.31}, "work_function_eV": {"clean": 4.95, "with_it": 4.14}, "d_band_centre_of_the_bonded_atoms_when_clean_eV": 1.29, "largest_move_of_a_slab_atom_Å": 0.18, "wavenumbers_cm-1": "654i 41 44 63 119 170 180 202 252 289 338 381 580 631 681 977 1054 1078 1120 1144 1197 1269 1320 1398 1418 1423 1431 1434 1446 1467 2881 2884 2936 2942 3007 3008", "structure_Å": "C1 0.00 0.00 3.28; H2 0.87 0.18 2.63; H3 -0.46 0.98 3.52; H4 0.35 -0.46 4.22; N5 -0.94 -0.89 2.62; C6 -2.12 -1.21 3.42; H7 -2.70 -0.30 3.67; H8 -1.82 -1.70 4.36; H9 -2.79 -1.89 2.87; Si10 -0.98 -1.07 0.91; H11 -0.24 0.94 0.53; H12 -1.82 -2.45 0.82; Zr(s) -1.70 -2.83 -1.23; Zr(s) 0.35 0.27 -1.23; Si(s) -2.52 -0.04 -0.49; Si(s) 0.93 -2.28 0.07"}}, "run_times": ["a search for a fragment's poses with the learned potential PET-MAD (66 atoms): 388 s on 16 vCPUs (AMD EPYC).", "a search for a step's saddles with the learned potential PET-MAD (66 atoms): 632 s on 16 vCPUs (AMD EPYC).", "rev-vdW-DF2 search for a saddle and its ends in our DFT code, with the learned potential PET-MAD choosing the steps, 2 runs (66 atoms): 263 to 608 s each on 16 vCPUs (AMD EPYC).", "rev-vdW-DF2 relaxation of a slab in our DFT code (54 atoms): 18 s on 16 vCPUs (AMD EPYC).", "rev-vdW-DF2 single point on a slab in our DFT code, with a search for lower electronic states, 3 runs (54 to 66 atoms): 10 to 330 s each on 16 vCPUs (AMD EPYC, Intel Xeon).", "r²SCAN+rVV10 single point on a slab in our DFT code, with a search for lower electronic states, 2 runs (54 to 66 atoms): 132 to 227 s each on 16 vCPUs (AMD EPYC, Intel Xeon).", "optB88-vdW single point on a slab in our DFT code, with a search for lower electronic states, 2 runs (54 to 66 atoms): 24 to 75 s each on 16 vCPUs (AMD EPYC, Intel Xeon).", "RPBE single point on a slab in our DFT code, with a search for lower electronic states, 2 runs (54 to 66 atoms): 22 to 42 s each on 16 vCPUs (AMD EPYC, Intel Xeon).", "searches for saddles and their ends with a learned potential, and not DFT (66 atoms): 22 s on one shared H100.", "rev-vdW-DF2 force constants of an adsorbate by finite differences in our DFT code, 2 runs (66 atoms): 410 to 420 s each on 16 vCPUs (AMD EPYC, Intel Xeon)."]}